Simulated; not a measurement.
{"formula": "C4H10ClN", "space_group": "Pnma", "property": "electric field gradients and quadrupole couplings", "method": {"name": "r²SCAN+rVV10", "program": "dft", "known_error": "In our tests on 74 crystals, 83 quadrupole couplings of various elements lay typically 10% from the measured ones, and within 25% four times in five, though small ones can be far off."}, "notes": ["The gradients are for atoms at rest. Vzz is the tensor's principal value of largest size. A coupling is the size of eQVzz/h, for the isotope's tabulated quadrupole moment Q (Stone, IAEA, INDC(NDS)-0833, 2021). A site's number counts its element's sites in the structure's order.", "Our tests had no ²H, and no ¹⁴N in a molecule. Where water or a CH₃, NH₃ or NH₄ group turns, a measured coupling is an average, and can be far smaller.", "The remaining notes are on the crystal's structure and ground state.", "In a crystal of molecules, the gap in r²SCAN+rVV10 was typically 35 to 45% narrower than by G₀W₀ in our tests."], "caution": "Some of these results are doubtful; see the notes after them.", "structure": {"cell": {"a": 7.085, "b": 9.151, "c": 8.716}, "sites": [["C", "8d", 0.2357, 0.1654, 0.1087], ["C", "8d", 0.2617, 0.1205, 0.9412], ["H", "4c", 0.3378, 0.25, 0.7501], ["H", "4c", 0.4974, 0.25, 0.8979], ["H", "8d", 0.1041, 0.1211, 0.1533], ["H", "8d", 0.1259, 0.105, 0.8843], ["H", "8d", 0.1521, 0.5236, 0.424], ["H", "8d", 0.1493, 0.624, 0.6795], ["N", "4c", 0.3538, 0.25, 0.8695], ["Cl", "4c", 0.268, 0.25, 0.524]], "relaxed_in": "r²SCAN+rVV10", "starting_structure": "a measured one from the Crystallography Open Database"}, "values": {"sites": {"C1": {"Vzz_1e21_V_per_m2": 1.12, "asymmetry": 0.8}, "C2": {"Vzz_1e21_V_per_m2": 3.7, "asymmetry": 0.17}, "H1": {"Vzz_1e21_V_per_m2": 2.31, "asymmetry": 0.0, "isotope": "2H", "quadrupole_coupling_size_MHz": 0.16, "highest_NQR_line_MHz": 0.12}, "H2": {"Vzz_1e21_V_per_m2": 2.29, "asymmetry": 0.02, "isotope": "2H", "quadrupole_coupling_size_MHz": 0.158, "highest_NQR_line_MHz": 0.119}, "H3": {"Vzz_1e21_V_per_m2": 2.85, "asymmetry": 0.02, "isotope": "2H", "quadrupole_coupling_size_MHz": 0.197, "highest_NQR_line_MHz": 0.149}, "H4": {"Vzz_1e21_V_per_m2": 2.71, "asymmetry": 0.07, "isotope": "2H", "quadrupole_coupling_size_MHz": 0.188, "highest_NQR_line_MHz": 0.144}, "H5": {"Vzz_1e21_V_per_m2": 2.75, "asymmetry": 0.04, "isotope": "2H", "quadrupole_coupling_size_MHz": 0.19, "highest_NQR_line_MHz": 0.144}, "H6": {"Vzz_1e21_V_per_m2": 2.82, "asymmetry": 0.02, "isotope": "2H", "quadrupole_coupling_size_MHz": 0.195, "highest_NQR_line_MHz": 0.147}, "N": {"Vzz_1e21_V_per_m2": 2.42, "asymmetry": 0.98, "isotope": "14N", "quadrupole_coupling_size_MHz": 1.2, "highest_NQR_line_MHz": 1.19}, "Cl": {"Vzz_1e21_V_per_m2": -3.08, "asymmetry": 0.15, "Vzz_axis": "along b", "isotope": "35Cl", "quadrupole_coupling_size_MHz": 6.09, "highest_NQR_line_MHz": 3.06}}}, "ground_state": {"method": "r²SCAN+rVV10", "program": "dft", "energy_above_hull_meV_per_atom": 99, "magnetic_order": "none"}, "notes_on_the_results": {"notes": ["By Löwdin's projections, Cl's p orbital along the axis of Vzz holds 1.95 electrons, and the two across it 1.87 each on average. These counts move charge from anions to cations, so they compare only between sites with like neighbours, and to about 0.03 electron. In our tests an imbalance of under 0.2 electron followed the gradient poorly.", "Where the asymmetry is near 1, Vzz's sign and axis say little.", "The remaining notes are on the crystal's structure and ground state.", "The crystal's relaxation moved far from the starting structure.", "Its volume ends 9% smaller than in the measured structure from which it began. The calculation leaves out thermal and zero-point expansion."]}, "run_times": {"this_property": ["r²SCAN+rVV10 single point with electric field gradients (64 atoms, 72 k-points): 11 s on 16 vCPUs (AMD EPYC).", "r²SCAN+rVV10 single point (64 atoms, 72 k-points): 22 s on 16 vCPUs (AMD EPYC).", "Together these used 8.8 vCPU-minutes."]}}